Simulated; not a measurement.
{"formula": "Ge", "space_group": "P6_3/mmc", "property": "point defect", "of": {"defect": "interstitial Li"}, "method": {"name": "HSE06 supercell at one k-point, with the atoms held where r²SCAN left them after a search in PBEsol, and corrected for its size", "program": "VASP 6.6.1, with our DFT code for the band gap and the permittivities, and pydefect 0.10.1 for the correction", "known_error": "This sort of defect wasn't checked systematically, but donors' levels deeper than 0.1 eV were 0.3 eV from measured ones on average, and anion vacancies' 0.5 eV."}, "notes": ["Only the nearest neighbours are listed, so longer bonds may be left out.", "A shallow level's depth isn't the hybrid's own, since the model takes its mass and permittivity from the study in r²SCAN."], "caution": "Some of these results are doubtful; see the notes after them.", "values": {"host_band_gap_eV": 0.57, "stable_charges": [1, 0], "transition_levels": [{"charges": "+1/0", "above_valence_band_eV": 0.57, "below_conduction_band_eV": 0.0, "kind": "shallow donor"}]}, "measured": ["Measured on Ge (Fd-3m): defect level below the conduction band 0.0093 eV (for Li, donor, interstitial).", "Measured on Ge (Fd-3m): defect level below the conduction band 0.0093 eV (for Li, donor, interstitial, dilute limit).", "Measured on Ge (Fd-3m): defect level below the conduction band 9.89 meV (for Li, interstitial donor)."], "structure": {"cell": {"a": 4.004, "c": 13.144}, "sites": [["Ge", "4e", 0, 0, 0.0932], ["Ge", "4f", "1/3", "2/3", 0.1559]], "relaxed_in": "r²SCAN", "starting_structure": "a calculated one from the Materials Project"}, "ground_state": {"method": "r²SCAN", "program": "our DFT code", "energy_above_hull_meV_per_atom": 8, "magnetic_order": "none"}, "notes_on_the_results": {"notes": ["Charges from +1 to −1 were calculated, in a supercell of 56 atoms whose images lie 10.6 Å apart. There, at one mean-value k-point, away from Γ, VASP relaxed seven defect structures with PBEsol, and then, with r²SCAN, the best at each charge that the defect held. A relaxation stops, often at its first step in the second functional, once it is predicted to gain under 4 meV more in the first or 8 meV in the second, and that gain is counted. One that runs out of steps may have up to 50 meV left. The size correction (after Kumagai and Oba) uses a static permittivity of 14.6 to 15.7 by axis, from our DFT code's perturbation theory with r²SCAN. That functional gives this crystal a direct gap of only 0.27 eV, so the permittivity is a rough one, from a coarse k-mesh that avoids the points of high symmetry.", "VASP then ran HSE06 on two of the defect's structures and on the perfect cell, with the atoms held. Those are the states that were stable in r²SCAN or might become so, and the hybrid hasn't tested any other charge. The valence-band top is the perfect cell's highest level, moved by r²SCAN's step from its k-point to the true top, and the gap of 0.6 eV is HSE06's by our DFT code.", "As the Fermi level rises through the gap, the defect's charge goes from +1 to 0. (+1/0) is shallow: no deeper state of its electron was found, and a hydrogen-like model with a calculated band mass of 0.13 free-electron masses binds it by under 0.01 eV. No negative state was found to be stable in the gap.", "Counting from the valence-band top, the study from r²SCAN's energies, in the same gap, has (+1/0) shallow, under 0.01 eV from the conduction-band bottom by a hydrogen-like model.", "At a charge of +1, it has 12 Ge at 2.66 to 3.12 Å.", "In HSE06 some of the charge is in a band at a charge of 0, so that state is left out.", "These further numbers aren't settled. A state at a charge of 0 isn't counted, since some of the charge is in a band. If it is counted, then by HSE06's own states, at +1 and 0, (+1/0) lies 0.14 eV inside the conduction band. The energy of so spread an electron depends on the cell. At its one k-point, the perfect crystal's lowest empty level lies 0.42 eV above the conduction-band bottom, and the electron gains up to 0.10 eV by exchange with itself.", "The remaining notes are on the crystal's structure and ground state.", "Another structure of this formula, a measured one (COD 9011999) in space group Fd-3m, lies 7 meV per atom below the crystal.", "In r²SCAN, a gap as narrow as this crystal's is often half the real one, or less."]}, "run_times": {"this_property": ["Our DFT code, r²SCAN single point (8 atoms, 72 k-points): 5 s on 4 vCPUs (AMD EPYC).", "Our DFT code, HSE06 single point with band energies, 2 runs (8 atoms, 98 k-points): 35 s (bands at 1 k-point) and 49 s (bands at 3 k-points) on 16 vCPUs (AMD EPYC).", "Our DFT code, r²SCAN single point with band energies (8 atoms, 147 k-points, bands at 4 k-points): 6 s on 4 vCPUs (AMD EPYC).", "Our DFT code, r²SCAN DFPT permittivity and Born charges with their ground state (8 atoms, 72 k-points): 4.7 min on 4 vCPUs (AMD EPYC).", "Our DFT code, r²SCAN DFPT Γ-point phonons with their ground state (8 atoms, 72 k-points): 3.4 min on 16 vCPUs (AMD EPYC).", "pydefect, finite-size charge corrections, 8 runs: 2 to 3 s each on 4 vCPUs, summing to 17 s.", "Its runs, timed or not, include those on the perfect crystal, and the semilocal search for the defect's structures."]}}